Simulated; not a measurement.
{"formula": "Sn13O10F6", "space_group": "C2/c", "property": "relaxed structure and formation energy", "method": {"name": "r²SCAN", "program": "our DFT code", "known_error": "On oxides and halides in our tests, it missed measured formation enthalpies by 0.07 eV per atom and volumes by 1% on average. Its competing phases and elements may have used any of our builds. Put on one zero, their energies agreed within 0.13 meV per atom in nine of ten, but about one magnetic run in fifty ended in another state."}, "notes": ["The values with spin–orbit coupling rest on a further run, with no atom moved. All the others leave it out. In our tests on six compounds, our DFT code and VASP differed by 0.01 eV per atom on average in the coupling's effect on the formation energy.", "The hull is built from a list of measured and predicted phases of these elements, in the same method. Most of those were relaxed by a learned potential and then loosely by DFT, which in a few left the potential's cell as it was.", "A label such as Sn1 counts that element's sites, in the structure's order.", "The formation energy is relative to grey Sn, O₂ molecules and F₂ molecules.", "The gap in r²SCAN is typically 20 to 30% too narrow, by our tests."], "caution": "Some of these results are doubtful; see the notes after them.", "structure": {"cell": {"a": 14.868, "b": 7.437, "c": 22.221, "beta": 94.62}, "sites": [["Sn", "4e", 0, 0.138, 0.25], ["Sn", "8f", 0.0385, 0.2235, 0.0197], ["Sn", "8f", 0.0934, 0.114, 0.6333], ["Sn", "8f", 0.0963, 0.2964, 0.7977], ["Sn", "8f", 0.1366, 0.029, 0.4081], ["Sn", "8f", 0.1679, 0.3764, 0.1539], ["Sn", "8f", 0.2288, 0.4101, 0.9443], ["O", "8f", 0.006, 0.0404, 0.9415], ["O", "8f", 0.0288, -0.0544, 0.3204], ["O", "8f", 0.1375, 0.1474, 0.1011], ["O", "8f", 0.1689, 0.1679, 0.9821], ["O", "8f", 0.1956, 0.2024, 0.8631], ["F", "8f", 0.0359, 0.4019, 0.8686], ["F", "8f", 0.1341, 0.0411, 0.2248], ["F", "8f", 0.1762, 0.509, 0.5698]], "relaxed_in": "r²SCAN", "before_relaxation": {"source": "a calculated one from the Materials Project", "space_group": "C2/c", "cell": {"a": 15.104, "b": 7.149, "c": 23.037, "beta": 93.51}, "sites": [["Sn", "4e", 0, 0.2216, 0.25], ["Sn", "8f", 0.0409, 0.2326, 0.014], ["Sn", "8f", 0.0852, 0.0787, 0.6347], ["Sn", "8f", 0.1021, 0.2328, 0.7937], ["Sn", "8f", 0.1496, 0.079, 0.417], ["Sn", "8f", 0.1641, 0.4285, 0.1546], ["Sn", "8f", 0.2317, 0.3921, 0.9373], ["O", "8f", 0.0036, 0.0256, 0.9415], ["O", "8f", 0.0267, 0.0108, 0.3161], ["O", "8f", 0.1384, 0.1945, 0.098], ["O", "8f", 0.1737, 0.1449, 0.9825], ["O", "8f", 0.1969, 0.1482, 0.8612], ["F", "8f", 0.0368, 0.3729, 0.8586], ["F", "8f", 0.1436, 0.1588, 0.224], ["F", "8f", 0.1914, 0.4234, 0.571]]}}, "values": {"formation_energy_eV_per_atom": -1.639, "energy_above_hull_meV_per_atom": 76, "cohesive_energy_eV_per_atom": 4.26, "band_gap_eV": 2.48, "gap_is_direct": false, "least_direct_gap_eV": 2.51, "density_g_per_cm3": 4.93, "volume_Å3_per_atom": 21.11, "magnetic_order": "none", "formation_energy_with_spin_orbit_eV_per_atom": -1.628, "band_gap_with_spin_orbit_eV": 2.47, "least_direct_gap_with_spin_orbit_eV": 2.5, "dimensions_of_bonding": 3, "is_polar": false, "nearest_neighbours_Å": {"Sn–F": 2.03, "Sn–O": 2.1}, "neighbours": {"Sn1": "2 O at 2.14 Å and 2 F at 2.23 Å [SnO₂F₂, all to one side, with angles of 74, 81, 96 and 142°]", "Sn2": "4 O at 2.21 to 2.31 Å [SnO₄, all to one side, with angles of 71, 74, 106 and 123°]", "Sn3": "3 O (1 at 2.19 and 2 at 2.20 Å) and 1 F at 2.37 Å [SnO₃F, all to one side, with angles of 70 to 129°]", "Sn4 and Sn6": "1 F at 2.03 to 2.07 Å and 2 O at 2.10 to 2.17 Å [SnFO₂ trigonal pyramid]", "Sn5": "4 O (3 at 2.19 to 2.23 and 1 at 2.50 Å) and 1 F at 2.80 Å", "Sn7": "4 O at 2.21 to 2.40 Å [SnO₄, all to one side, with angles of 72 to 118°]", "O1, O3, O4 and O5": "4 Sn at 2.10 to 2.40 Å", "O2": "4 Sn (2 at 2.14, 1 at 2.20 and 1 at 2.50 Å)", "F1": "1 Sn at 2.03 Å", "F2": "2 Sn at 2.23 and 2.37 Å (102° apart)", "F3": "2 Sn at 2.07 and 2.80 Å (91° apart)"}, "shortest_distances_of_other_pairs_Å": {"Sn–Sn": 3.42}, "lowest_mixture_of_other_formulas": [{"formula": "SnO2", "space_group": "P4_2/mnm", "share_of_atoms": 0.466, "formation_energy_eV_per_atom": -1.869, "structure_is_from": "the Materials Project"}, {"formula": "Sn4OF6", "space_group": "P2_12_12_1", "share_of_atoms": 0.379, "formation_energy_eV_per_atom": -2.227, "structure_is_from": "the Materials Project"}, {"formula": "Sn", "share_of_atoms": 0.155}], "energy_above_that_mixture_meV_per_atom": 76}, "notes_on_the_results": {"notes": ["DFT reaches this structure both by itself and after a learned potential has taken the relaxation's first steps. No distortion of lower symmetry was looked for, except any that an order of spins or orbitals brings, so the crystal may be unstable against one.", "The crystal's relaxation moved far from the starting structure.", "Through its 2 to 4 O and 0 to 2 F, each Sn shares edges with 1 to 5 Sn, and corners with 3 to 4 Sn (Sn–O–Sn 103 to 126°).", "No moments survive from a start with parallel spins.", "The band gap is indirect, from a point near k = (0.75, 0.17, −0.5) to Γ. The least direct gap lies at Γ. Here k is in the reciprocal axes of the conventional cell."]}, "run_times": {"relaxation_and_ground_state": ["The learned potential PET-MAD, first guess at the structure, which DFT may not use (58 atoms): 26 s on 4 vCPUs (Intel Xeon).", "Our DFT code, r²SCAN single point, 2 runs (58 atoms, 12 k-points, spin-polarised): 4 s each on one H100 GPU.", "Our DFT code, r²SCAN single point (58 atoms, 50 k-points): 34 s on 16 vCPUs (Intel Xeon).", "Our DFT code, r²SCAN single point (58 atoms, 9 k-points): 46 s on 4 vCPUs (Intel Xeon Platinum 8488C).", "Our DFT code, r²SCAN relaxation (58 atoms, 12 k-points, 7 steps): 6 s on one H100 GPU.", "Our DFT code, r²SCAN relaxation (58 atoms, 9 k-points, 11 steps): 35 s on 16 vCPUs (AMD EPYC).", "Our DFT code, r²SCAN single point with band energies (58 atoms, 9 k-points, bands at 34 k-points): 41 s on 16 vCPUs (AMD EPYC).", "Our DFT code, r²SCAN single point with band energies (58 atoms, 9 k-points, bands at 25 k-points): 91 s on 4 vCPUs (Intel Xeon 6975P-C).", "Our DFT code, r²SCAN+SOC single point with band energies (58 atoms, 9 k-points, bands at 12 k-points): 80 s on 16 vCPUs (AMD EPYC).", "Together these used 62 vCPU-minutes and 14 s of an H100."]}}